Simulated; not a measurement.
{"formula": "TiMn2", "space_group": "P6_3/mmc", "property": "electron–phonon coupling and superconductivity", "method": {"name": "An attempt at harmonic phonons and their coupling to the electrons by linear response in r²SCAN, without spin–orbit coupling, and then at the isotropic Eliashberg equations, with an assumed μ* of 0.13, the conventional value (arXiv:cond-mat/9604124), which we take at the phonons' root mean square energy", "program": "dft", "known_error": "In our tests on 39 superconductors it gave 0.3 to 5.5 times the measured transition temperature, and typically 1.3 times, on 20 its λ was typically 1.5 times the value inferred from experiment, and a few metals that hardly superconduct, or don't, got transitions of up to 12 K."}, "notes": ["Spin fluctuations are left out, and if they are strong here they would lower the transition, or remove it.", "The remaining notes are on the crystal's structure and ground state.", "r²SCAN can give a metal moments that are too large, or that the real one lacks, and can choose the wrong order."], "caution": "Some of these results are doubtful; see the notes after them.", "structure": {"cell": {"a": 4.985, "c": 7.91}, "sites": [["Ti", "4f", "1/3", "2/3", 0.0695], ["Mn", "2a", 0, 0, 0], ["Mn", "6h", 0.8277, 0.6554, 0.25]], "relaxed_in": "r²SCAN", "starting_structure": "a measured one from the Crystallography Open Database"}, "values": {"electron_phonon_coupling_lambda": null, "superconducting_temperature_K": null}, "ground_state": {"method": "r²SCAN", "program": "dft", "energy_above_hull_meV_per_atom": 0, "magnetic_order": "antiferromagnetic"}, "notes_on_the_results": {"notes": ["No value is given. The ground state has moments, which a run in PBEsol didn't keep, and this calculation is of the crystal without them.", "The run's numbers follow all the same. They may be far off.", "The DFT code relaxed the crystal again in r²SCAN, where its volume is 12.8% smaller and its cell's proportions change by 4%. Linear response gave its harmonic phonons and their coupling to the electrons, on a mesh that stands for a supercell 14 Å wide. The electrons' smearing of 0.4 eV, with which the phonons were calculated, can hide a weak charge-density wave. For the sums over the Fermi surface, the phonons and their coupling were interpolated onto a much denser mesh.", "Coupling: λ = 1.21, with 1.12 states per eV per atom at r²SCAN's Fermi level. The phonons that couple have a logarithmic mean of 18.9 meV and a root mean square of 21.9 meV, so λ⟨ω²⟩ = 583 meV². That product goes inversely as the mass of the atoms that move, so it weighs light atoms most, and compares the strength of scattering only between crystals of like masses. The highest phonon is 45.2 meV.", "Phonons under 20.2 meV give half of λ. By wavevector, the 44% of the zone that couples most strongly gives half. The three lowest of the 36 branches give 25%. By the atoms that move, Ti gives 0.34 and Mn gives 0.87.", "Transition: the isotropic Eliashberg equations give 18.0 K with an assumed repulsion of μ* = 0.13 at the phonons' root mean square energy, 20.9 K with 0.10 and 15.3 K with 0.16. McMillan's formula gives 17.6 K, and Allen and Dynes's 18.9 K.", "The anisotropic equations, which let the gap vary over the Fermi surface as it can in a clean crystal, and follow the density of states away from the Fermi level, give 18.1 K. At a quarter of that temperature, the middle 90% of the states at the Fermi level have gaps of 2.75 to 3.51 meV, a spread of 24% of their mean.", "The coupling makes the electrons 1 + λ = 2.21 times as heavy, and with that their heat capacity over the temperature is γ = 17.49 mJ/(mol K²) per formula unit. The bands alone give a plasma energy of E = 3.6 eV and a Fermi speed of v = 0.23 × 10⁶ m/s, in the mean over directions. Without defects, the London penetration depth is then ħc√(1 + λ)/E = 83 nm. Mitrović's fit gives a superconducting gap of Δ = 3.15 meV for the isotropic transition, and so a coherence length of ħv/(πΔ(1 + λ)) = 6.95 nm.", "With an eighth of the points on the mesh for the Fermi surface, λ comes out 4% lower, and the transition 1.2 K lower. The full mesh's density of states is within 3% of the converged one. The phonons' own mesh wasn't refined. At q = (0.5, 0, 0) and q = (0.5, 0, 0.5) in the reciprocal axes of the cell that is given, where a distortion would double the primitive cell, the phonons are merely interpolated, so an instability there could be missed.", "The remaining notes are on the crystal's structure and ground state.", "Its volume ends 6% larger than in the measured structure from which it began, which is beyond the usual error.", "In its magnetic order, a distortion strains the crystal by up to 1.7% and shifts atoms by up to 0.09 Å, which is averaged out in the structure that is given."]}, "run_times": {"this_property": ["r²SCAN single point, 2 runs (12 atoms): 7 s (75 k-points) and 16 s (847 k-points) on 4 vCPUs (AMD EPYC).", "r²SCAN relaxation (12 atoms, 320 k-points, 6 steps): 10 s on 16 vCPUs (AMD EPYC).", "r²SCAN DFPT electron–phonon coupling with its ground state, Boltzmann resistivity and Eliashberg equations (12 atoms, 144 k-points, 18-point q-mesh, 3,888-point fine k- and q-mesh): 2.0 h on 60 vCPUs (AMD EPYC).", "Together these used 123 vCPU-hours."]}}